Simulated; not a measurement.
{"formula": "Na2SbO(OH)5", "space_group": "P-1", "property": "refractive index and optical absorption", "method": {"name": "r²SCAN by independent particles, moved to HSE06's gap, without excitons, local fields, phonons or spin–orbit coupling", "program": "dft", "known_error": "In our tests on 54 crystals with direct gaps over 1.2 eV, it missed the refractive index measured below the gap by 3% on average, while Abbe numbers were about a quarter too high, and absorption near the edge was often only half the measured."}, "notes": ["If p, d or f levels of Sb form a band edge, spin–orbit coupling mixes them, which can brighten a weak or forbidden transition, though not one that parity forbids, and can shrink the spread between polarisations.", "The remaining notes are on the crystal's structure and ground state.", "The gap in r²SCAN is typically 20 to 30% too narrow, by our tests."], "values": {"refractive_index_at_long_wavelengths": 1.62, "electronic_permittivity": 2.62, "refractive_index_at_589_nm": 1.64, "refractive_index_at_589_nm_by_polarisation": {"at 40° from b": 1.62, "at 46° from a": 1.64, "at 31° from c": 1.65}, "birefringence_at_long_wavelengths": 0.034, "birefringence_at_589_nm": 0.035, "abbe_number": 54, "onset_of_direct_absorption_at_1_per_μm_eV": 5.44, "onset_above_band_gap_eV": 0.18, "onset_of_direct_absorption_at_10_per_μm_eV": 6.42, "direct_absorption_at_589_nm_per_μm": 0, "efficiency_of_an_ideal_solar_cell_0.5_μm_thick_by_direct_absorption_percent": 0.0}, "structure": {"cell": {"a": 5.116, "b": 6.099, "c": 8.855, "alpha": 84.32, "beta": 73.31, "gamma": 84.12}, "sites": [["Na", "2i", 0.1872, 0.2076, 0.4425], ["Na", "2i", 0.2695, 0.6879, 0.9507], ["Sb", "2i", 0.4767, 0.2411, 0.7337], ["O", "2i", 0.2003, 0.4305, 0.648], ["O", "2i", 0.2237, 0.2948, 0.9469], ["O", "2i", 0.2654, 0.9769, 0.7427], ["O", "2i", 0.2813, 0.9405, 0.1499], ["O", "2i", 0.288, 0.8177, 0.4724], ["O", "2i", 0.3483, 0.4873, 0.2453], ["H", "2i", 0.0838, 0.95, 0.2052], ["H", "2i", 0.1498, 0.5271, 0.2672], ["H", "2i", 0.2607, 0.173, 0.0213], ["H", "2i", 0.2658, 0.5686, 0.5847], ["H", "2i", 0.3002, 0.9165, 0.6375]], "relaxed_in": "r²SCAN", "starting_structure": "a guess, made by putting other elements into another crystal's structure, and relaxing or resizing it with learned potentials"}, "ground_state": {"method": "r²SCAN", "program": "dft", "energy_above_hull_meV_per_atom": 0, "magnetic_order": "none"}, "notes_on_the_results": {"notes": ["Every transition is moved up by 1.14 eV, which makes the least direct gap 5.39 eV, as in HSE06. The band gap in HSE06 is 5.27 eV, and without phonons nothing is absorbed between the two.", "The transition across r²SCAN's least direct gap, at Γ, is weak: its Kane energy 2|p|²/m is 0.83 eV, as a mean over polarisations. That is summed over the 2 transitions within about 0.03 eV of the lowest. The first transition at that point whose mean Kane energy is 1 eV or more lies 0.78 eV higher.", "Some polarisation reaches 1 per μm at 5.41 eV, and at 6.05 eV all of them do, a spread of 0.64 eV. The first polarisation lies at 34° from a and the last at 51° from c, 88° apart.", "Up to 12 eV, the mean ε₂, smoothed by 0.1 eV, has peaks of 1.3 at 7.4 eV, 2.6 at 10.2 eV and 2.7 at 11.3 eV.", "The onsets share the error of HSE06's gap. In our tests on crystals other than halides to which it gave 4 to 6 eV, HSE06 missed 14 measured band gaps by 0.4 eV on average, nearly always too narrow, and 28 edges of absorption by as much, either way."]}, "run_times": {"this_property": ["HSE06 single point with band energies (28 atoms, 24 k-points, bands at 5 k-points): 27 s on 16 vCPUs (Intel Xeon).", "r²SCAN single point with independent-particle optics (28 atoms, 72 k-points, 36-point k-mesh for the optics, 140 bands, k·p interpolation between the k-points): 28 s on 16 vCPUs (Intel Xeon).", "r²SCAN single point with independent-particle optics (28 atoms, 72 k-points, 1 k-point for the optics, 42 empty bands): 17 s on 16 vCPUs (Intel Xeon).", "Together these used 19 vCPU-minutes."]}}